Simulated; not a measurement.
{"formula": "TaNb14Ir", "space_group": "Cmmm", "property": "optical response and colour of a metal", "method": {"name": "r²SCAN", "program": "dft", "known_error": "In our tests on 21 metals, its reflectance near 633 nm missed the measured one by 4 percentage points in the median, but by 19 to 28 in copper, TiN and AuAl₂, and in an earlier test by 38 in VN."}, "notes": ["The spectrum is that of independent particles, without local fields or spin–orbit coupling. The free electrons' damping isn't calculated, but taken as 0.1 eV. The transitions between bands are smeared by 0.1 eV, and their lifetimes, which would smooth peaks and dips, are left out.", "A reflectance is a flat surface's at normal incidence, and the colour is that of its mirror reflection in daylight. They and ε are means over polarisations. The film is free-standing and has that mean ε, and the sunlight is AM1.5G. The sphere is far smaller than the wavelength, and a value for a range is a mean over photon energy.", "The lowest plasmon is taken as the first energy at which ε₁ rises through zero with an ε₂ under 2, or under 5 if that zero is sharp. The strongest peak of energy loss can lie far higher. Over 8 eV ε₁ often grazes zero, so the plasmon can be many eV wide, and another zero could have counted. Its energy hasn't been tested against measurement."], "structure": {"cell": {"a": 6.552, "b": 9.321, "c": 9.258}, "sites": [["Ta", "2a", 0, 0, 0], ["Nb", "2c", 0.5, 0, 0.5], ["Nb", "2d", 0, 0, 0.5], ["Nb", "4e", 0.25, 0.25, 0], ["Nb", "4f", 0.25, 0.25, 0.5], ["Nb", "8n", 0, 0.2489, 0.2477], ["Nb", "8o", 0.2513, 0, 0.2456], ["Ir", "2b", 0.5, 0, 0]], "relaxed_in": "r²SCAN", "starting_structure": "a calculated one from the Alexandria database"}, "values": {"unscreened_plasma_energy_of_free_electrons_eV": 6.04, "least_unscreened_plasma_energy_over_polarisations_eV": 5.2, "polarisation_of_plasmon_and_onset": "along a", "lowest_plasmon_eV": 11.19, "interband_onset_eV": null, "reflectance_percent": {"450 nm": 57, "550 nm": 60, "633 nm": 63, "650 nm": 64}, "permittivity_at_633_nm": {"ε1": -7.6, "ε2": 25}, "interband_ε2": {"0.5 eV": 98, "0.75 eV": 40, "1 eV": 29, "1.25 eV": 30, "1.5 eV": 27, "2 eV": 24, "3 eV": 18, "5 eV": 19}, "plasmonic_quality_−ε1/ε2_at_633_nm": 0.31, "colour_CIELAB": {"L*": 82, "a*": 1, "b*": 4, "C*": 4}, "sunlight_absorbed_by_an_opaque_piece_percent": 31, "daylight_through_a_10_nm_film_percent": 19, "width_of_hyperbolic_range_eV": 0.0, "absorption_of_a_small_sphere_in_water_um2_per_um3": {"400 to 700 nm": 13, "700 to 1350 nm": 3.7}, "mean_interband_ε2_from_800_to_2500_nm": 38}, "ground_state": {"method": "r²SCAN", "program": "dft", "energy_above_hull_meV_per_atom": 15, "magnetic_order": "none"}, "notes_on_the_results": {"notes": ["The free electrons' plasma energy is 6.04 eV (7.1 along a, 5.7 along b and 5.2 along c). The plasmon is given for light polarised along a, where the crystal conducts best. That polarisation's ε₁ first rises through zero at 3.92 eV, but with an ε₂ of 15 that is too damped to count as a plasmon. The lowest zero that is sharp, or has little loss, is the plasmon at 11.19 eV.", "Up to 8 eV, the mean ε₂ of the transitions between bands has a local peak of 22 at 4.7 eV. For light polarised along a, the ε₂ of the transitions between bands is already over 1 at 0.3 eV, the lowest energy that is looked at, so no onset is given. A clear window, in which it stays under 1 just above the plasmon, is looked for only where the plasmon lies under 5 eV.", "The absorption of a small sphere of it in water has no strong, clear peak between 0.5 and 5 eV, but rises to 26 μm² per μm³ by 5 eV. The sphere's plasmon needs ε₁ near −3.5 and a small ε₂.", "From 3.83 eV to 4.01 eV, ε₁ is negative for one polarisation and positive for another, and that is the widest of several such stretches. But to count as hyperbolic it has to be larger in size than ε₂ in both, and no such range is 0.05 eV wide. Within that stretch it comes nearest at 3.91 eV, where ε is −0.05 + 15i along a, 0.72 + 15i along b and −0.75 + 15i along c."]}, "run_times": {"this_property": ["r²SCAN single point with independent-particle optics (16 atoms, 240 k-points, 120-point k-mesh for the optics, 274 bands, k·p interpolation between the k-points): 72 s on 16 vCPUs (AMD EPYC)."]}}